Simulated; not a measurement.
{"formula": "Sr2CoTaO6", "space_group": "Fm-3m", "property": "lattice thermal conductivity", "of": {"temperature_K": 600}, "method": {"name": "the phonons' Boltzmann equation with three-phonon, four-phonon and isotope scattering, and wave-like tunnelling between branches, on forces from r²SCAN+U", "program": "The DFT code, phono3py 4.13 and FourPhonon 1.3, with our own scripts for the force constants", "known_error": "In our test of r²SCAN near 300 K on 7 crystals with such strongly damped phonons, it was typically a factor of 1.4 from the measured value, and mostly too low. Our tests had no runs at half the displacements."}, "notes": ["The crystal is taken as perfectly ordered, and any mixing of its elements on one kind of site, as in a solid solution, would usually lower the conductivity, and greatly if their masses differ widely.", "The conductivity is a mean over directions, for the perfect lattice as it is at 0 K, whether or not that survives to this temperature.", "The force constants were fitted to the forces in 52 randomly displaced supercells, with Born charges found by perturbation theory with r²SCAN+U.", "The strongest bonds set the cubic forces' share, which says little of a loosely held atom.", "The carriers' medians are weighted by the heat that each mode carries, and that of the free path needn't be the product of the other two. These medians follow whichever modes still carry the heat, so more scattering can raise them.", "Branches are counted from the lowest at each wavevector.", "The phonons' mesh has 729 wavevectors, and a listed mode's share of the heat is that of all its equivalent wavevectors together. The modes nearest Γ also stand for the longer waves that the mesh misses, so their shares, and those of the lowest frequencies, depend on the mesh. The four-phonon rates are sampled at random, so the lifetime and share of a mode that is scattered mostly that way can be far off.", "Tunnelling between branches is in the conductivity, and is left out of the shares of the heat and of the medians.", "The grains' walls are taken to scatter every phonon.", "Wavevectors q are in the reciprocal axes of the conventional cell.", "The values leave out spin–orbit coupling.", "The remaining notes are on the crystal's structure and ground state.", "In a compound of low-spin Fe, Co or Ni without moments, the gap in r²SCAN+U can be too wide as well as too narrow."], "caution": "Some of these results are doubtful; see the notes after them.", "values": {"conductivity_W_per_m_K": 3.8, "isotopically_pure_conductivity_W_per_m_K": 3.8, "conductivity_in_100_nm_grains_W_per_m_K": 3.5, "frequency_below_which_heat_is_carried_in_100_nm_grains_cm-1": {"50%": 144, "90%": 394}, "percent_of_heat_by_the_lowest_three_branches_in_100_nm_grains": 30, "lattice_thermal_diffusivity_mm2_per_s": 1.1, "isochoric_heat_capacity_MJ_per_m3_K": 3.28, "heat_carriers": {"median_free_path_nm": 2.3, "median_speed_km_per_s": 3.5, "median_lifetime_ps": 0.64, "percent_of_heat_capacity_that_carries_half_the_heat": 5.2}, "frequency_below_which_heat_is_carried_cm-1": {"50%": 133, "90%": 387}, "percent_of_heat_by_frequency_cm-1": {"0 to 100": 37, "100 to 200": 33, "200 to 300": 9, "300 to 400": 12, "400 to 500": 3, "500 to 600": 0, "over 600": 5}, "percent_of_heat_by_branch": {"1": 8, "2": 12, "3": 15, "4": 10, "5": 3, "6": 7, "7 to 30": 46}, "modes_that_carry_the_most_heat": [{"branch": 3, "at": "q = (1/9, 1/9, 1/9)", "equivalent_wavevectors": 8, "frequency_cm-1": 54, "speed_km_per_s": 6.4, "lifetime_ps": 9.1, "percent_of_heat": 8.8}, {"branch": 4, "at": "q = (1/3, 1/9, 1/9)", "equivalent_wavevectors": 24, "frequency_cm-1": 101, "speed_km_per_s": 5.5, "lifetime_ps": 3.4, "percent_of_heat": 5.2}, {"branch": 3, "at": "q = (2/9, 0, 0)", "equivalent_wavevectors": 6, "frequency_cm-1": 37, "speed_km_per_s": 3.6, "lifetime_ps": 10, "percent_of_heat": 2.3}, {"branch": 2, "at": "q = (2/9, 0, 0)", "equivalent_wavevectors": 6, "frequency_cm-1": 37, "speed_km_per_s": 3.6, "lifetime_ps": 10, "percent_of_heat": 2.3}, {"branch": 2, "at": "q = (1/3, 1/9, 1/9)", "equivalent_wavevectors": 24, "frequency_cm-1": 60, "speed_km_per_s": 3.1, "lifetime_ps": 3.9, "percent_of_heat": 2.0}, {"branch": 1, "at": "q = (1/9, 1/9, 1/9)", "equivalent_wavevectors": 8, "frequency_cm-1": 34, "speed_km_per_s": 3.9, "lifetime_ps": 4.8, "percent_of_heat": 1.8}, {"branch": 2, "at": "q = (1/9, 1/9, 1/9)", "equivalent_wavevectors": 8, "frequency_cm-1": 34, "speed_km_per_s": 3.9, "lifetime_ps": 4.8, "percent_of_heat": 1.8}, {"branch": 4, "at": "q = (2/9, 0, 0)", "equivalent_wavevectors": 6, "frequency_cm-1": 65, "speed_km_per_s": 6.6, "lifetime_ps": 2.1, "percent_of_heat": 1.5}], "heat_capacity_weighted_anharmonic_linewidth_percent_of_frequency": 5.0, "cubic_forces_at_classical_thermal_displacements_percent_of_harmonic": 19, "four_phonon_percent_of_heat_carrying_phonons_scattering": 24, "tunnelling_percent_of_conductivity": 21}, "structure": {"cell": {"a": 7.773}, "sites": [["Sr", "8c", 0.25, 0.25, 0.25], ["Co", "4a", 0, 0, 0], ["Ta", "4b", 0.5, 0.5, 0.5], ["O", "24e", 0.2464, 0, 0]], "relaxed_in": "r²SCAN+U (U = 2.3 eV on Co)", "starting_structure": "a calculated one from the Open Quantum Materials Database"}, "ground_state": {"method": "r²SCAN+U", "program": "dft", "energy_above_hull_meV_per_atom": 0, "magnetic_order": "none"}, "notes_on_the_results": {"notes": ["Each supercell was also run at half its displacements. The harmonic constants were fitted to the combination of both sets of forces in which the quartic ones cancel.", "The conductivity would be 33% higher without four-phonon scattering, and 3% lower in the relaxation-time approximation.", "Our own correction for the longest sound waves, which phono3py's mesh samples poorly, gives 7% of the conductivity.", "Tunnelling isn't calculated again for the mean values without four-phonon scattering, with one isotope of each element and in grains, but is held at 0.79 W/(m K).", "By the fitted force constants, the lowest optical mode at Γ is 27 cm⁻¹, with 100% of its kinetic energy on O; and the lowest mode of the waves that double the cell, at X, is 81 cm⁻¹, moving the atoms mostly across the wavevector, with 100% of its kinetic energy on O. Under 40 cm⁻¹ the fit can be off by tens of cm⁻¹, and can hide a weak instability.", "At 600 K its phonons are strongly damped. Heat then also shifts their frequencies, which is left out, and can change the value by a third or more.", "A separate calculation of its harmonic spectrum, by frozen waves, found no imaginary mode at its own wavevectors."]}, "run_times": {"this_property": ["Drawing of randomly displaced supercells: 1 s on 4 vCPUs (AMD EPYC).", "r²SCAN+U single point, 106 runs: from 10 s (30 atoms, 12 k-points) to 45 s (40 atoms, 12 k-points) on 4 vCPUs, summing to 37 min.", "r²SCAN+U single point, 2 runs (50 atoms, 12 k-points): 13 to 14 s each on 16 vCPUs (AMD EPYC).", "r²SCAN+U DFPT permittivity and Born charges with their ground state (10 atoms, 5×5×5 k-mesh, 6×6×6 k-mesh for the field's response in a reduced basis, 10×10×10 k-mesh for the sum of the electric susceptibility): 2.1 min on 4 vCPUs (AMD EPYC).", "phono3py and FourPhonon, phonon Boltzmann transport with three-phonon scattering and randomly sampled four-phonon processes, after a fit of force constants to given forces (10 atoms, 729 three-phonon q-points): 59 s on 16 vCPUs (AMD EPYC).", "Together these used 3.0 vCPU-hours."]}}